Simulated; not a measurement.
{"formula": "CsTl", "space_group": "Fddd", "property": "surface energy and band edges", "of": {"face": "(0 0 1)", "termination": "Cs, with Cs at 0.30 Å and 2 Tl at 1.53 Å beneath it as cut"}, "method": {"name": "r²SCAN on a slab, with HSE06 for the band edges that are marked so", "program": "dft", "known_error": "In our tests on ten faces, ionisation energies were on average 0.4 eV off in HSE06 and 0.8 in r²SCAN, and up to 1.1 and 1.7 too low (MgO), and seven faces' affinities 0.3 and 0.4 eV off on average, and up to 0.9 and 1.2; the surface energy is untested."}, "notes": ["The band edges are the crystal's own, and leave out the face's states in the gap.", "The cut breaks 11.2 Cs–Tl (3.87 to 4.34 Å) and 8.4 Cs–Cs (4.75 to 4.86 Å) bonds per nm², for the two new faces together.", "The slab is bare and stoichiometric. A learned potential (PET-OMat) chose its cut and starting positions, from which r²SCAN relaxed it, with its middle held. A reconstruction may have been missed."], "caution": "The crystal's structure or ground state is in some doubt; see the notes after the results.", "structure": {"origin_choice": 2, "cell": {"a": 9.43, "b": 15.169, "c": 32.697}, "sites": [["Cs", "16f", 0.125, 0.2538, 0.125], ["Cs", "16g", 0.125, 0.125, 0.2749], ["Cs", "16g", 0.125, 0.125, 0.466], ["Tl", "16f", 0.125, 0.5027, 0.125], ["Tl", "32h", 0.0596, 0.3719, 0.9283]], "relaxed_in": "r²SCAN", "starting_structure": "a calculated one from the Open Quantum Materials Database", "slab": {"atoms": 48, "thickness_A": 32.7, "surface_cell": {"a": 8.93, "b": 8.93, "gamma": 116.3}}}, "values": {"surface_energy_J_per_m2": 0.23, "ionisation_energy_eV": 1.83, "electron_affinity_eV": 1.38, "ionisation_energy_hse06_eV": 1.95, "electron_affinity_hse06_eV": 1.42, "gap_at_face_eV": 0.32, "filled_surface_states_above_valence_top_eV": 0.14, "tensile_surface_stress_averaged_over_directions_N_per_m": 0.2, "outer_atoms_move_out_from_slab_middle_A": {"Cs": -0.31}}, "ground_state": {"method": "r²SCAN", "program": "dft", "energy_above_hull_meV_per_atom": 0, "magnetic_order": "none"}, "notes_on_the_results": {"notes": ["The values leave out spin–orbit coupling, which takes the crystal's gap from 0.46 to 0.43 eV, and can move both band edges.", "The remaining notes are on the crystal's structure and ground state.", "The ground state's band edges weren't searched for again with spin–orbit coupling, so its gap with that may be too wide.", "In r²SCAN, a gap as narrow as this crystal's is often half the real one, or less."]}, "run_times": {"this_property": ["The learned potential PET-OMat, first guess at the structure, which DFT may not use (24 atoms): 7 s on 4 vCPUs (AMD EPYC).", "The learned potential PET-OMat, screening and relaxations of candidate slabs, 3 runs (at most 128 atoms): from 50 s (1 face) to 7.5 min (14 faces) on 16 vCPUs (Intel Xeon), summing to 10 min.", "r²SCAN relaxation in a fixed cell, 8 runs (cell with vacuum): from 23 s (24 atoms, 9 k-points, 4 steps) to 2.3 min (48 atoms, 6 k-points, 15 steps) on 16 vCPUs (AMD EPYC), summing to 9.5 min.", "r²SCAN single point, 13 runs: from 14 s (24 atoms, 30 k-points) to 2.3 min (72 atoms, 24 k-points, cell with vacuum) on 16 vCPUs, summing to 9.5 min.", "r²SCAN single point (24 atoms, 4 k-points, cell with vacuum): 16 s on 4 vCPUs (AMD EPYC).", "r²SCAN single point with band energies, 3 runs (cell with vacuum): from 88 s (48 atoms, 16 k-points, bands at 20 k-points) to 3.7 min (72 atoms, 24 k-points, bands at 14 k-points) on 16 vCPUs, summing to 8.8 min.", "r²SCAN single point with band energies (24 atoms, 15 k-points, bands at 1 k-point): 16 s on 4 vCPUs (AMD EPYC).", "HSE06 single point with band energies (24 atoms, 9 k-points, bands at 4 k-points): 36 s on 32 vCPUs (AMD EPYC).", "HSE06 single point, 3 runs (cell with vacuum): from 64 s (24 atoms, 4 k-points) to 7.0 min (48 atoms, 6 k-points) on 16 vCPUs (AMD EPYC), summing to 9.7 min.", "Together these used 13 vCPU-hours.", "These runs were for 4 cuts of its faces together."]}}